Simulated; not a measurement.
{"formula": "MgCrO(PO4)", "space_group": "C2/c", "property": "lattice thermal conductivity", "of": {"temperature_K": 300}, "method": {"name": "harmonic phonons by finite displacements in r²SCAN+U", "program": "Our DFT code for the forces and phonopy 4.13 for the interpolation, with our own scripts for the force constants and sums", "known_error": "In our tests of r²SCAN, 11 of 136 crystals with a measured structure had an imaginary mode, and in 7 crystals whose lowest mode was at 20i to 73i cm⁻¹, VASP's lay within 9 cm⁻¹ of it."}, "notes": ["The remaining notes are on the crystal's structure and ground state.", "In our tests on oxides, the gap in r²SCAN with a U missed measured ones by 0.5 eV on average, and was about as often too wide as too narrow.", "r²SCAN+U can choose the wrong magnetic order, or give one to a crystal that really has none."], "caution": "Some of these results are doubtful; see the notes after them.", "values": {"conductivity_W_per_m_K": null}, "structure": {"cell": {"a": 7.168, "b": 8.06, "c": 6.961, "beta": 117.42}, "sites": [["Mg", "4e", 0, 0.3148, 0.25], ["Cr", "4a", 0, 0, 0], ["P", "4e", 0, 0.6454, 0.25], ["O", "4e", 0, 0.0828, 0.25], ["O", "8f", 0.0284, 0.248, 0.5817], ["O", "8f", 0.183, 0.4799, 0.8602]], "relaxed_in": "r²SCAN+U (U = 1 eV on Cr)", "starting_structure": "a calculated one from the Alexandria database"}, "ground_state": {"method": "r²SCAN+U", "program": "our DFT code", "energy_above_hull_meV_per_atom": 104, "magnetic_order": "antiferromagnetic"}, "notes_on_the_results": {"notes": ["No conductivity was calculated, since the Boltzmann equation needs every phonon to be real.", "There are imaginary modes at 2 of the 6 wavevectors that were calculated. The lowest calculated mode is 89i cm⁻¹ at Γ. It has 58% of its kinetic energy on O and 34% on Mg. So the crystal would distort at 0 K, unless zero-point motion prevents it. Heat can make such a structure stable, which harmonic phonons can't show."]}, "run_times": {"this_property": ["Our DFT code, r²SCAN+U single point, 121 runs (spin-polarised): from 19 s (32 atoms, 96 k-points) to 3.4 min (64 atoms, 48 k-points) on 16 vCPUs, summing to 2.5 h.", "Our DFT code, PBEsol+U single point (32 atoms, 36 k-points, spin-polarised): 39 s on 4 vCPUs (Intel Xeon).", "Our DFT code, PBEsol+U single point (32 atoms, 120 k-points, spin-polarised): 13 s on 16 vCPUs (AMD EPYC).", "Our DFT code, PBEsol+U relaxation (32 atoms, 36 k-points, spin-polarised, 6 steps): 19 s on 16 vCPUs (Intel Xeon).", "Our DFT code, PBEsol+U single point with band energies, 3 runs (32 atoms, 120 k-points, spin-polarised): from 13 s (bands at 22 k-points) to 25 s (bands at 75 k-points) on 16 vCPUs, summing to 58 s.", "Our DFT code, PBEsol+U DFPT permittivity and Born charges with their ground state (32 atoms, 48 k-points, further k-points of its own for the field's response, spin-polarised): 82 s on 16 vCPUs (Intel Xeon).", "phonopy, phonon spectrum and thermal properties from given force constants (16 atoms): 6 s on 4 vCPUs (AMD EPYC).", "phonopy, phonon density of states from given force constants (16 atoms): 3 s on 4 vCPUs (AMD EPYC).", "Together these used 41 vCPU-hours."]}}